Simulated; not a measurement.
{"formula": "MgCd3O4", "space_group": "P-43m", "property": "point defect", "of": {"defect": "Ni on Mg's site"}, "method": {"name": "HSE06 supercell at one k-point, with the atoms held where r²SCAN left them after a search in PBEsol, and corrected for its size", "program": "VASP 6.6.1, with our DFT code for the band gap and the permittivities, and pydefect 0.10.1 for the correction", "known_error": "Twelve levels of V to Ni in five semiconductors, none an oxide or halide, lay 0.2 eV too near the valence band on average and up to 0.75."}, "notes": ["Where Ni has a partly filled d or f shell, its levels are less sure, since its structures and spins come from semilocal functionals, and a hybrid too can misplace such a shell.", "An electron that might trap itself beside it wasn't sought. Only the nearest neighbours are listed, so longer bonds may be left out.", "The remaining notes are on the crystal's structure and ground state.", "The gap of an oxide of Zn, Cd, In or tetravalent Sn in r²SCAN is often half the real one."], "caution": "The crystal's structure or ground state is in some doubt; see the notes after the results.", "structure": {"cell": {"a": 4.938}, "sites": [["Mg", "1a", 0, 0, 0], ["Cd", "3c", 0, 0.5, 0.5], ["O", "4e", 0.2315, 0.2315, 0.2315]], "relaxed_in": "r²SCAN", "starting_structure": "a calculated one from the Alexandria database"}, "values": {"host_band_gap_eV": 1.83, "stable_charges": [1, 0], "transition_levels": [{"charges": "+1/0", "above_valence_band_eV": 1.47, "below_conduction_band_eV": 0.36}]}, "ground_state": {"method": "r²SCAN", "program": "our DFT code", "energy_above_hull_meV_per_atom": 110, "magnetic_order": "none"}, "notes_on_the_results": {"notes": ["Charges from +4 to −2 were calculated, in a supercell of 64 atoms whose images lie 9.9 Å apart. There, at one mean-value k-point, away from Γ, VASP relaxed 34 defect structures with PBEsol, and then, with r²SCAN, the best at each charge that the defect held. A relaxation stops, often at its first step in the second functional, once it is predicted to gain under 4 meV more in the first or 8 meV in the second, and that gain is counted. One that runs out of steps may have up to 50 meV left. The size correction (after Kumagai and Oba) uses a static permittivity of 9.4.", "VASP then ran HSE06 on six of the defect's structures and on the perfect cell, with the atoms held. Those are the states that were stable in r²SCAN or might become so, with any other spin that lay lowest in PBEsol but that neither of the two could hold, and the hybrid hasn't tested any other charge. The valence-band top is the perfect cell's highest level, moved by r²SCAN's step from its k-point to the true top, and the gap of 1.8 eV is HSE06's by our DFT code.", "As the Fermi level rises through the gap, the defect's charge goes from +1 to 0. (+1/0) lies 1.47 eV above the valence-band top and 0.36 eV below the conduction-band bottom. No negative state was found to be stable in the gap.", "Counting from the valence-band top, the study from r²SCAN's energies, in the same gap, has (+1/0) at 1.80 eV.", "At a charge of 0, with two unpaired electrons and 90% of the atoms' spin on one Ni, it has 4 O at 1.95 Å, where Mg had 4 O at 1.98 Å. At a charge of +1, with three unpaired electrons and 71% of the atoms' spin on one Ni, it has 4 O at 1.87 Å, where Mg had 4 O at 1.98 Å.", "In HSE06 some of the charge is in a band at a charge of +4, +2, −1 and −2, so those are left out.", "The remaining notes are on the crystal's structure and ground state.", "Another structure of this formula, one built by analogy with a form of CaCd₃O₄, in space group Cmmm, lies 49 meV per atom below the crystal."]}, "run_times": {"this_property": ["Our DFT code, r²SCAN single point (8 atoms, 5×5×5 k-mesh): 4 s on 4 vCPUs (AMD EPYC 9R45).", "Our DFT code, HSE06 single point (8 atoms, 128 k-points): 15 s on 16 vCPUs (AMD EPYC).", "Our DFT code, HSE06 single point with band energies (8 atoms, 128 k-points, bands at 1 k-point): 24 s on 16 vCPUs (AMD EPYC).", "Our DFT code, r²SCAN single point with band energies (8 atoms, 256 k-points, bands at 4 k-points): 8 s on 4 vCPUs (AMD EPYC).", "Our DFT code, r²SCAN DFPT Γ-point phonons, permittivity and Born charges with their ground state (8 atoms, 256 k-points, further k-points of its own for the field's response): 47 s on 16 vCPUs (AMD EPYC).", "pydefect, finite-size charge corrections, 44 runs: 1 to 3 s each on 4 vCPUs, summing to 1.8 min.", "Its runs, timed or not, include those on the perfect crystal, and the semilocal search for the defect's structures."]}}